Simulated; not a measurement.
{"formula": "InVO4", "space_group": "P2/c", "property": "point defect", "of": {"defect": "interstitial In"}, "method": {"name": "HSE06 supercell at one k-point, with the atoms held where r²SCAN left them after a search in PBEsol, and corrected for its size", "program": "VASP 6.6.1, with our DFT code for the band gap and the permittivities, and pydefect 0.10.1 for the correction", "known_error": "This sort of defect wasn't checked systematically, but donors' levels deeper than 0.1 eV were 0.3 eV from measured ones on average, and anion vacancies' 0.5 eV."}, "notes": ["Charges from +3 to +1 were calculated, in a supercell of 96 atoms whose images lie 11.0 Å apart. There, at one mean-value k-point, away from Γ, VASP relaxed seven defect structures with PBEsol, and then, with r²SCAN, the best at each charge that the defect held. A relaxation stops, often at its first step in the second functional, once it is predicted to gain under 4 meV more in the first or 8 meV in the second, and that gain is counted. One that runs out of steps may have up to 50 meV left. The size correction (after Kumagai and Oba) uses a static permittivity of 19 to 47 by axis.", "Only its likeliest places were calculated, so a lower one may have been missed.", "The remaining notes are on the crystal's structure and ground state.", "A real form can lie above another if it is made at high pressure or temperature. DFT can also misrank two forms, as r²SCAN puts rutile above anatase, and hcp Co above bcc.", "The gap in r²SCAN is typically 20 to 30% too narrow, by our tests."], "caution": "Some of these results are doubtful; see the notes after them.", "values": {"stable_charges": null, "transition_levels": null}, "structure": {"cell": {"a": 4.737, "b": 5.632, "c": 4.942, "beta": 92.15}, "sites": [["In", "2e", 0, 0.2005, 0.25], ["V", "2f", 0.5, 0.6809, 0.25], ["O", "4g", 0.2515, 0.1235, 0.611], ["O", "4g", 0.2897, 0.4032, 0.0441]], "relaxed_in": "r²SCAN", "starting_structure": "a calculated one from the Materials Project"}, "ground_state": {"method": "r²SCAN", "program": "our DFT code", "energy_above_hull_meV_per_atom": 57, "magnetic_order": "none"}, "notes_on_the_results": {"notes": ["VASP then ran HSE06 on three of the defect's structures and on the perfect cell, with the atoms held. Those are the states that were stable in r²SCAN or might become so, and the hybrid hasn't tested any other charge. The valence-band top is the perfect cell's highest level, moved by r²SCAN's step from its k-point to the true top, and the gap of 3.0 eV is HSE06's by our DFT code.", "Its levels in HSE06 aren't settled, since not every run finished soundly.", "Counting from the valence-band top, the study from r²SCAN's energies, in the same gap, has (+3/+2) at 2.08 eV; (+2/+1) not settled; (+1/0) not settled. Not all of that study's levels are settled.", "These further numbers aren't settled. By HSE06's own states, at +3 and +2, (+3/+2) lies 1.17 eV below the conduction-band bottom.", "The remaining notes are on the crystal's structure and ground state.", "The crystal lies 57 meV per atom above another structure of this formula, a measured one (COD 2106117) in space group Cmcm."]}, "run_times": {"this_property": ["Our DFT code, r²SCAN single point (12 atoms, 72 k-points): 10 s on 4 vCPUs (AMD EPYC).", "Our DFT code, HSE06 single point with band energies (12 atoms, 72 k-points, bands at 2 k-points): 41 s on 16 vCPUs (AMD EPYC).", "Our DFT code, r²SCAN single point with band energies (12 atoms, 160 k-points, bands at 4 k-points): 9 s on 4 vCPUs (AMD EPYC).", "Our DFT code, r²SCAN DFPT Γ-point phonons, permittivity and Born charges with their ground state (12 atoms, 108 k-points, further k-points of its own for the field's response): 29 s on 16 vCPUs (AMD EPYC).", "pydefect, finite-size charge corrections, 12 runs: 2 to 3 s each on 4 vCPUs, summing to 32 s.", "Its runs, timed or not, include those on the perfect crystal, and the semilocal search for the defect's structures."]}}